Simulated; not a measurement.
{"material": "TaPd₂ on c-BN(001)", "family": "contacts to nitride semiconductors", "design": {"semiconductor": "c-BN", "face": "(001)", "contact": "TaPd2"}, "name": "TaPd₂ on c-BN(001)", "semiconductor": "c-BN", "semiconductor_face": "(001)", "contact": "TaPd2", "contact_structure": "relaxed from COD 1523675", "contact_space_group": "Immm", "spin": "none, so any magnetic order is left out", "terminating_element": null, "segregated_element": null, "method": "Periodic cells of alternating semiconductor and contact, each with two interfaces and its own orientation of the contact, which takes the strain. The learned potential PET-MAD chose each cell's endings and arrangement. Our DFT code then relaxed all but the semiconductor's middle in r²SCAN (PAW, 480 eV). A barrier joins r²SCAN's Fermi level to the bulk's HSE06 band edges through the electrostatic potential in that middle, with spin–orbit coupling in the valence edge. It and the interface energy are means of the cell's two interfaces. The interface energy is against the bulk semiconductor and the strained contact, whose strain energy is the learned potential's, at the chemical potentials given, which are in the middle of any range that is left free, and against the pure element for any added atoms. That with no reservoir has each cell at the potentials that favour it least, of those that the two crystals allow. A relaxation has settled once its forces are under 0.12 eV/Å and the next step promises under 0.03 eV, or once they are under 0.35 eV/Å and two steps have gained under 0.03 eV.", "check_against_measurements": {"summary": "This method failed its comparison with measurements on such contacts. Against published electron barriers of 13 contacts on GaN and AlN, it was 1.16 eV off (root mean square), though studies of n-type and p-type layers differ by more than that among themselves. Within one study, the difference between two contacts was 1.00 eV off, which is worse than the 0.42 eV of predicting none. AlGaN₂, BN, most compounds and interface energies are unchecked. That comparison came before the search was made to favour stoichiometric faces, and a rerun of most of its cases was still worse than predicting none. The calculated gaps of GaN and AlN are 3.15 and 5.61 eV, against a measured 3.43 (Liu et al., MRS Proceedings) and 6.02 (Physical Review B 82, 075208, 2010). So these values are this method's, and aren't known to be a real contact's.", "properties": {}}, "notes": ["with one cell, the barrier is that of the arrangement found, and another search could give a different one", "every interface is clean and at 0 K; the search lets the outer 3 to 4 Å of each crystal mix, which for a reactive metal can take up most or all of the contact, as that may be only 11 Å thick", "the search is short and can miss the lowest arrangement, and the barriers have no image lowering or band bending", "the k-mesh is shifted to leave out the zone's centre, so states at a band's very edge aren't sampled; a negative barrier means that the Fermi level lies in the band, and its size is rough", "VASP supplied the band edges' small steps from the k-mesh to the true extrema, and the spin–orbit shift", "in choosing the cells, any more or less N than a stoichiometric face has was priced at whichever end of the semiconductor's range of chemical potentials favours it least"], "electron_barrier_eV": 3.01, "hole_barrier_eV": 2.78, "hse06_band_gap_eV": 5.78, "interface_energy_J_per_m2": 4.07, "interface_energy_with_no_reservoir_J_per_m2": 4.07, "values_are": "means over the cells", "cells_without_a_result": 0, "barrier_standard_error_eV": 0.27, "barrier_standard_error_is": "from the 0.27 eV by which such a contact's cells usually scatter", "chemical_potentials_against_the_elements_eV": {"B": -1.32, "N": -1.32, "Ta": -0.7, "Pd": -0.35}, "cells": [{"contact_face": "(101)", "contact_strains_percent": [5.5, -3.5], "area_angstrom2": 52.2, "formula": "B72N72Pd30Ta15", "electron_barrier_eV": 3.01, "hole_barrier_eV": 2.78, "interface_energy_J_per_m2": 4.07, "rough_electron_barriers_at_the_semiconductors_upper_and_lower_faces_from_the_field_in_its_middle_eV": [2.8, 3.21], "k_mesh": [6, 4, 1], "largest_force_eV_per_angstrom": 0.313, "relaxation_settled": true, "thickest_mixed_layer_angstrom": 0.0, "contact_atoms": 45, "contact_atoms_over_3.6_angstrom_from_the_semiconductors": 27, "structure_from_the_learned_potential": {"lattice_angstrom": [[5.11, 0.0, 0.0], [0.0, 10.22, 0.0], [-2.162, 4.672, 30.762]], "species": ["Pd", "Pd", "Pd", "Pd", "Pd", "Pd", "Ta", "Ta", "Ta", "Pd", "Pd", "Pd", "N", "N", "N", "N", "B", "B", "B", "B", "B", "B", "B", "B", "N", "N", "N", "N", "N", "N", "N", "N", "B", "B", "B", "B", "B", "B", "B", "B", "N", "N", "N", "N", "N", "N", "N", "N", "B", "B", "B", "B", "B", "B", "B", "B", "N", "N", "N", "N", "N", "N", "N", "N", "B", "B", "B", "B", "B", "B", "B", "B", "N", "N", "N", "N", "N", "N", "N", "N", "B", "B", "B", "B", "B", "B", "B", "B", "N", "N", "N", "N", "N", "N", "N", "N", "B", "B", "B", "B", "B", "B", "B", "B", "N", "N", "N", "N", "N", "N", "N", "N", "B", "B", "B", "B", "B", "B", "B", "B", "N", "N", "N", "N", "N", "N", "N", "N", "B", "B", "B", "B", "B", "B", "B", "B", "N", "N", "N", "N", "N", "N", "N", "N", "B", "B", "B", "B", "B", "B", "B", "B", "N", "N", "N", "N", "Pd", "Pd", "Pd", "Ta", "Ta", "Ta", "Pd", "Pd", "Pd", "Pd", "Pd", "Pd", "Ta", "Ta", "Ta", "Pd", "Pd", "Pd", "Pd", "Pd", "Pd", "Ta", "Ta", "Ta", "Pd", "Pd", "Pd", "Pd", "Pd", "Pd", "Ta", "Ta", "Ta"], "cartesian_positions_angstrom": [[2.674, 6.073, -11.601], [0.722, 2.518, -11.562], [4.794, 9.57, -11.552], [3.22, 1.49, -10.988], [0.101, 5.148, -11.058], [2.262, 8.752, -10.813], [5.106, 7.678, -9.635], [1.81, 3.892, -9.499], [1.195, 0.552, -9.264], [4.099, 2.724, -8.896], [3.79, 10.071, -8.863], [3.876, 5.384, -8.823], [1.228, 7.72, -8.15], [1.252, 2.402, -8.123], [3.823, 7.602, -8.118], [1.235, 5.043, -8.051], [2.511, 7.681, -7.323], [2.309, 0.028, -7.214], [2.52, 2.548, -7.208], [5.106, 7.668, -7.203], [0.22, 0.018, -7.185], [2.46, 5.119, -7.173], [0.096, 5.092, -7.13], [0.118, 2.538, -7.123], [2.53, 8.958, -6.352], [2.539, 6.399, -6.325], [2.569, 1.286, -6.318], [5.107, 8.96, -6.315], [2.569, 3.827, -6.303], [5.103, 6.381, -6.292], [5.112, 1.277, -6.282], [0.002, 3.816, -6.281], [3.815, 8.959, -5.43], [3.818, 6.39, -5.408], [1.275, 8.94, -5.398], [3.833, 1.264, -5.395], [1.278, 6.392, -5.386], [3.832, 3.823, -5.384], [1.293, 1.284, -5.366], [1.296, 3.827, -5.367], [3.822, 7.671, -4.534], [1.283, 0.001, -4.51], [3.826, 10.213, -4.516], [1.277, 7.669, -4.513], [3.828, 5.112, -4.512], [3.83, 2.548, -4.502], [1.281, 5.106, -4.503], [1.285, 2.556, -4.492], [2.557, 7.667, -3.609], [2.556, -0.0, -3.6], [2.562, 2.556, -3.588], [2.557, 5.107, -3.597], [5.102, 7.664, -3.612], [5.109, 0.003, -3.605], [5.107, 2.554, -3.592], [5.108, 5.111, -3.6], [2.555, 8.942, -2.71], [2.555, 1.278, -2.71], [2.555, 3.832, -2.71], [2.555, 6.387, -2.71], [5.11, 8.942, -2.71], [5.11, 1.278, -2.71], [5.11, 3.832, -2.71], [5.11, 6.387, -2.71], [3.832, 6.387, -1.807], [3.832, 8.942, -1.807], [3.832, 1.278, -1.807], [3.832, 3.832, -1.807], [1.278, 6.387, -1.807], [1.278, 8.942, -1.807], [1.278, 1.278, -1.807], [1.278, 3.832, -1.807], [3.832, 7.665, -0.903], [3.832, 10.22, -0.903], [3.832, 2.555, -0.903], [3.832, 5.11, -0.903], [1.278, 7.665, -0.903], [1.278, 10.22, -0.903], [1.278, 2.555, -0.903], [1.278, 5.11, -0.903], [0.0, 5.11, 0.0], [0.0, 7.665, 0.0], [0.0, 0.0, 0.0], [0.0, 2.555, 0.0], [2.555, 5.11, 0.0], [2.555, 7.665, 0.0], [2.555, 0.0, 0.0], [2.555, 2.555, 0.0], [0.0, 6.387, 0.903], [0.0, 8.942, 0.903], [0.0, 1.278, 0.903], [0.0, 3.832, 0.903], [2.555, 6.387, 0.903], [2.555, 8.942, 0.903], [2.555, 1.278, 0.903], [2.555, 3.832, 0.903], [1.278, 3.832, 1.807], [1.278, 6.387, 1.807], [1.278, 8.942, 1.807], [1.278, 1.278, 1.807], [3.832, 3.832, 1.807], [3.832, 6.387, 1.807], [3.832, 8.942, 1.807], [3.832, 1.278, 1.807], [1.278, 5.11, 2.71], [1.278, 7.665, 2.71], [1.278, 10.22, 2.71], [1.278, 2.555, 2.71], [3.832, 5.11, 2.71], [3.832, 7.665, 2.71], [3.832, 10.22, 2.71], [3.832, 2.555, 2.71], [2.554, 2.546, 3.608], [2.556, 5.108, 3.6], [2.556, 7.675, 3.592], [2.556, 0.01, 3.603], [0.0, 2.546, 3.607], [-0.002, 5.111, 3.6], [0.001, 7.672, 3.599], [0.003, 0.006, 3.61], [2.556, 6.392, 4.494], [2.555, 8.952, 4.503], [0.003, 8.946, 4.511], [5.105, 6.392, 4.508], [5.108, 3.827, 4.522], [2.55, 3.822, 4.527], [2.559, 1.279, 4.544], [5.11, 1.277, 4.543], [1.286, 6.405, 5.355], [3.833, 8.963, 5.378], [1.285, 8.966, 5.38], [3.819, 6.403, 5.376], [1.261, 3.804, 5.4], [3.838, 3.806, 5.401], [1.285, 1.269, 5.429], [3.833, 1.276, 5.434], [1.303, 7.652, 6.29], [1.265, 5.155, 6.288], [3.829, 7.677, 6.293], [3.809, 5.126, 6.308], [3.831, 10.196, 6.326], [1.294, 10.213, 6.334], [3.842, 2.572, 6.371], [1.28, 2.544, 6.366], [2.524, 4.905, 7.03], [2.572, 7.835, 7.087], [5.084, 5.258, 7.172], [0.03, 7.682, 7.201], [2.565, 10.182, 7.219], [0.013, 2.463, 7.271], [-0.001, 10.184, 7.253], [2.559, 2.628, 7.276], [5.038, 6.406, 8.071], [2.437, 3.959, 8.074], [5.084, 1.23, 8.095], [0.084, 8.908, 8.143], [2.231, 8.594, 8.922], [3.048, 1.15, 8.965], [0.315, 4.119, 8.932], [4.58, 7.542, 9.59], [0.734, 0.545, 9.805], [2.924, 3.743, 9.997], [2.079, 6.299, 10.59], [-0.018, 2.638, 11.08], [3.55, 9.648, 11.049], [4.528, 5.33, 11.515], [0.948, 8.645, 11.621], [2.497, 1.76, 11.783], [3.429, 7.55, 12.562], [-0.033, 0.69, 12.841], [1.747, 4.238, 12.605], [0.9, 6.647, 13.498], [2.456, 9.885, 13.687], [4.202, 3.199, 13.599], [3.378, 5.666, 14.386], [-0.171, 8.91, 14.536], [1.624, 2.151, 14.49], [2.36, 7.942, 15.458], [4.119, 1.151, 15.467], [0.797, 4.588, 15.245], [-0.201, 6.906, 16.362], [1.478, 0.094, 16.423], [3.311, 3.614, 16.25], [2.265, 5.945, 17.176], [3.972, 9.297, 17.223], [0.753, 2.635, 17.2], [1.228, 8.32, 18.29], [3.276, 1.628, 18.081], [4.794, 4.938, 18.053]]}, "structure_relaxed_in_r2scan": {"lattice_angstrom": [[5.11, 0.0, 0.0], [0.0, 10.22, 0.0], [-2.105, 4.652, 30.81]], "species": ["Pd", "Pd", "Pd", "Pd", "Pd", "Pd", "Ta", "Ta", "Ta", "Pd", "Pd", "Pd", "N", "N", "N", "N", "B", "B", "B", "B", "B", "B", "B", "B", "N", "N", "N", "N", "N", "N", "N", "N", "B", "B", "B", "B", "B", "B", "B", "B", "N", "N", "N", "N", "N", "N", "N", "N", "B", "B", "B", "B", "B", "B", "B", "B", "N", "N", "N", "N", "N", "N", "N", "N", "B", "B", "B", "B", "B", "B", "B", "B", "N", "N", "N", "N", "N", "N", "N", "N", "B", "B", "B", "B", "B", "B", "B", "B", "N", "N", "N", "N", "N", "N", "N", "N", "B", "B", "B", "B", "B", "B", "B", "B", "N", "N", "N", "N", "N", "N", "N", "N", "B", "B", "B", "B", "B", "B", "B", "B", "N", "N", "N", "N", "N", "N", "N", "N", "B", "B", "B", "B", "B", "B", "B", "B", "N", "N", "N", "N", "N", "N", "N", "N", "B", "B", "B", "B", "B", "B", "B", "B", "N", "N", "N", "N", "Pd", "Pd", "Pd", "Ta", "Ta", "Ta", "Pd", "Pd", "Pd", "Pd", "Pd", "Pd", "Ta", "Ta", "Ta", "Pd", "Pd", "Pd", "Pd", "Pd", "Pd", "Ta", "Ta", "Ta", "Pd", "Pd", "Pd", "Pd", "Pd", "Pd", "Ta", "Ta", "Ta"], "cartesian_positions_angstrom": [[2.598, 5.991, -11.577], [0.718, 2.505, -11.544], [4.78, 9.566, -11.608], [3.229, 1.523, -11.018], [0.04, 5.162, -11.076], [2.241, 8.743, -10.877], [5.14, 7.703, -9.657], [1.772, 3.922, -9.521], [1.192, 0.612, -9.318], [4.065, 2.746, -8.892], [3.794, 10.052, -8.907], [3.859, 5.387, -8.825], [1.247, 7.694, -8.166], [1.256, 2.399, -8.132], [3.834, 7.566, -8.147], [1.241, 5.029, -8.036], [2.529, 7.673, -7.34], [2.367, 0.033, -7.239], [2.53, 2.544, -7.231], [5.114, 7.659, -7.233], [0.159, 0.017, -7.223], [2.469, 5.108, -7.184], [0.068, 5.092, -7.159], [0.11, 2.536, -7.138], [2.54, 8.964, -6.371], [2.537, 6.396, -6.335], [2.564, 1.281, -6.328], [5.109, 8.961, -6.336], [2.559, 3.817, -6.306], [5.113, 6.38, -6.304], [5.115, 1.274, -6.301], [0.004, 3.81, -6.295], [3.822, 8.956, -5.452], [3.821, 6.389, -5.434], [1.279, 8.938, -5.433], [3.834, 1.271, -5.416], [1.28, 6.388, -5.412], [3.828, 3.82, -5.409], [1.289, 1.283, -5.388], [1.288, 3.832, -5.382], [3.825, 7.666, -4.527], [1.283, -0.002, -4.515], [3.83, 10.219, -4.519], [1.275, 7.666, -4.519], [3.83, 5.106, -4.511], [3.832, 2.554, -4.507], [1.281, 5.11, -4.502], [1.279, 2.556, -4.494], [2.553, 7.669, -3.617], [2.556, -0.005, -3.614], [2.561, 2.552, -3.607], [2.555, 5.113, -3.61], [5.106, 7.67, -3.618], [5.112, -0.004, -3.616], [5.102, 2.552, -3.607], [5.111, 5.112, -3.611], [2.555, 8.942, -2.71], [2.555, 1.278, -2.71], [2.555, 3.832, -2.71], [2.555, 6.387, -2.71], [5.11, 8.942, -2.71], [5.11, 1.278, -2.71], [5.11, 3.832, -2.71], [5.11, 6.387, -2.71], [3.832, 6.387, -1.807], [3.832, 8.942, -1.807], [3.832, 1.278, -1.807], [3.832, 3.832, -1.807], [1.278, 6.387, -1.807], [1.278, 8.942, -1.807], [1.278, 1.278, -1.807], [1.278, 3.832, -1.807], [3.832, 7.665, -0.903], [3.832, 10.22, -0.903], [3.832, 2.555, -0.903], [3.832, 5.11, -0.903], [1.278, 7.665, -0.903], [1.278, 10.22, -0.903], [1.278, 2.555, -0.903], [1.278, 5.11, -0.903], [0.0, 5.11, 0.0], [0.0, 7.665, 0.0], [0.0, 0.0, 0.0], [0.0, 2.555, 0.0], [2.555, 5.11, 0.0], [2.555, 7.665, 0.0], [2.555, 0.0, 0.0], [2.555, 2.555, 0.0], [0.0, 6.387, 0.903], [0.0, 8.942, 0.903], [0.0, 1.278, 0.903], [0.0, 3.832, 0.903], [2.555, 6.387, 0.903], [2.555, 8.942, 0.903], [2.555, 1.278, 0.903], [2.555, 3.832, 0.903], [1.278, 3.832, 1.807], [1.278, 6.387, 1.807], [1.278, 8.942, 1.807], [1.278, 1.278, 1.807], [3.832, 3.832, 1.807], [3.832, 6.387, 1.807], [3.832, 8.942, 1.807], [3.832, 1.278, 1.807], [1.278, 5.11, 2.71], [1.278, 7.665, 2.71], [1.278, 10.22, 2.71], [1.278, 2.555, 2.71], [3.832, 5.11, 2.71], [3.832, 7.665, 2.71], [3.832, 10.22, 2.71], [3.832, 2.555, 2.71], [2.556, 2.543, 3.616], [2.554, 5.103, 3.612], [2.555, 7.664, 3.603], [2.556, 0.016, 3.612], [-0.002, 2.542, 3.616], [0.0, 5.105, 3.616], [0.0, 7.668, 3.608], [0.001, 0.012, 3.615], [2.554, 6.383, 4.5], [2.56, 8.951, 4.489], [0.005, 8.95, 4.508], [5.109, 6.39, 4.512], [5.105, 3.819, 4.524], [2.55, 3.816, 4.528], [2.559, 1.284, 4.536], [5.109, 1.279, 4.542], [1.286, 6.396, 5.392], [3.832, 8.957, 5.39], [1.291, 8.952, 5.399], [3.821, 6.403, 5.398], [1.258, 3.803, 5.424], [3.839, 3.805, 5.425], [1.283, 1.268, 5.453], [3.832, 1.277, 5.46], [1.32, 7.655, 6.299], [1.249, 5.144, 6.3], [3.838, 7.681, 6.29], [3.804, 5.126, 6.317], [3.82, 10.188, 6.328], [1.293, 10.199, 6.336], [3.838, 2.567, 6.366], [1.283, 2.54, 6.361], [2.514, 4.898, 7.03], [2.587, 7.819, 7.126], [5.069, 5.197, 7.251], [0.037, 7.688, 7.21], [2.561, 10.184, 7.225], [0.009, 2.498, 7.309], [-0.004, 10.175, 7.263], [2.56, 2.6, 7.28], [5.016, 6.418, 8.069], [2.433, 3.952, 8.065], [5.086, 1.208, 8.098], [0.076, 8.912, 8.136], [2.232, 8.553, 8.975], [3.029, 1.134, 8.975], [0.361, 3.973, 8.932], [4.629, 7.572, 9.558], [0.733, 0.627, 9.822], [3.058, 3.736, 9.902], [2.009, 6.218, 10.652], [-0.001, 2.651, 11.206], [3.6, 9.684, 11.082], [4.522, 5.344, 11.534], [0.977, 8.694, 11.636], [2.516, 1.794, 11.826], [3.45, 7.563, 12.535], [-0.007, 0.695, 12.904], [1.808, 4.257, 12.578], [0.948, 6.632, 13.487], [2.484, 9.885, 13.706], [4.227, 3.193, 13.691], [3.428, 5.688, 14.387], [-0.149, 8.893, 14.552], [1.652, 2.164, 14.536], [2.416, 7.942, 15.46], [4.136, 1.13, 15.52], [0.846, 4.597, 15.271], [-0.141, 6.884, 16.36], [1.477, 0.043, 16.459], [3.366, 3.617, 16.292], [2.334, 5.966, 17.186], [3.972, 9.245, 17.269], [0.8, 2.612, 17.225], [1.273, 8.294, 18.312], [3.334, 1.608, 18.116], [4.86, 4.932, 18.085]]}}], "run_times": ["structure search with the learned potential PET-MAD (189 atoms): 1,222 s on 16 vCPUs (AMD EPYC).", "r²SCAN relaxation in our DFT code (189 atoms): 450 s on 16 vCPUs (Intel Xeon).", "r²SCAN single point in our DFT code (189 atoms): 1,292 s on 16 vCPUs (AMD EPYC)."]}